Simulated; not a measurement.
{"formula": "Zr2CuB2", "space_group": "Cmmm", "property": "plasma frequency and Fermi velocity", "method": {"name": "r²SCAN", "program": "The DFT code and BoltzTraP2 26.3.1", "known_error": "In our tests on 28 metals, its plasma frequencies missed the measured ones by 13% in the median and were mostly too high, most of all in the magnets Fe and FeSn, at 1.7 and 2.6 times the measured."}, "notes": ["BoltzTraP2 interpolated the bands from 528 irreducible k-points. The sums over the Fermi surface are at 300 K, without spin–orbit coupling. The plasma frequency is Drude's, unscreened. All electrons are taken to have one mean free path λ, which isn't calculated. Correlations that make electrons heavier are left out."], "values": {"plasma_frequency_eV": 4.2, "rms_fermi_velocity_1e5_m_per_s": 4.5, "resistivity_times_mean_free_path_1e-16_ohm_m2": 13.6, "lowest_plasma_frequency_eV": 3.89, "highest_plasma_frequency_eV": 4.67, "resistivity_times_mean_free_path_along_best_axis_1e-16_ohm_m2": 11.2, "resistivity_times_mean_free_path_along_worst_axis_1e-16_ohm_m2": 15.3}, "structure": {"cell": {"a": 3.161, "b": 11.89, "c": 3.513}, "sites": [["Zr", "4i", 0, 0.136, 0], ["Cu", "2c", 0.5, 0, 0.5], ["B", "4j", 0, 0.2844, 0.5]], "relaxed_in": "r²SCAN", "starting_structure": "a calculated one from the Open Quantum Materials Database"}, "ground_state": {"method": "r²SCAN", "program": "dft", "energy_above_hull_meV_per_atom": 54, "magnetic_order": "none"}, "notes_on_the_results": {"notes": ["The plasma frequency is 4.67 eV along a, 3.99 along b and 3.89 along c, with a root mean square of 4.20. On their own k-mesh, these sums have 0.44 states per eV and atom at the Fermi level.", "The resistivity times λ is 11.2 × 10⁻¹⁶ Ω m² along a, 15.1 along c and 15.3 along b, with a harmonic mean of 13.6."]}, "run_times": {"this_property": ["r²SCAN single point with band energies, 3 runs (5 atoms, 720 k-points): from 18 s (bands at 320 k-points) to 50 s (bands at 528 k-points) on 4 vCPUs (Intel Xeon), summing to 1.7 min.", "BoltzTraP2, band interpolation and Boltzmann transport, 2 runs (5 atoms, 4 bands): 7 s (190 irreducible k-points) and 8 s (528 irreducible k-points) on 4 vCPUs (AMD EPYC).", "Together these used 7.9 vCPU-minutes."]}}